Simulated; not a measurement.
{"formula": "NbSn2", "space_group": "P6_222", "property": "plasma frequency and Fermi velocity", "method": {"name": "r²SCAN", "program": "The DFT code and BoltzTraP2 26.3.1", "known_error": "In our tests on 28 metals, its plasma frequencies missed the measured ones by 13% in the median and were mostly too high, most of all in the magnets Fe and FeSn, at 1.7 and 2.6 times the measured."}, "notes": ["BoltzTraP2 interpolated the bands from 95 irreducible k-points. The sums over the Fermi surface are at 300 K, without spin–orbit coupling. The plasma frequency is Drude's, unscreened. All electrons are taken to have one mean free path λ, which isn't calculated. Correlations that make electrons heavier are left out."], "structure": {"cell": {"a": 5.377, "c": 7.442}, "sites": [["Nb", "3c", 0.5, 0, 0], ["Sn", "6i", 0.1673, 0.3346, 0]], "relaxed_in": "r²SCAN", "starting_structure": "a calculated one from the Alexandria database"}, "values": {"plasma_frequency_eV": 2.71, "rms_fermi_velocity_1e5_m_per_s": 2.8, "resistivity_times_mean_free_path_1e-16_ohm_m2": 21.3, "lowest_plasma_frequency_eV": 2.5, "highest_plasma_frequency_eV": 3.1, "resistivity_times_mean_free_path_along_best_axis_1e-16_ohm_m2": 19.3, "resistivity_times_mean_free_path_along_worst_axis_1e-16_ohm_m2": 22.5}, "ground_state": {"method": "r²SCAN", "program": "dft", "energy_above_hull_meV_per_atom": 34, "magnetic_order": "none"}, "notes_on_the_results": {"notes": ["The plasma frequency is 2.50 eV in the ab plane and 3.10 along c, with a root mean square of 2.71. On their own k-mesh, these sums have 0.74 states per eV and atom at the Fermi level.", "The resistivity times λ is 22.5 × 10⁻¹⁶ Ω m² in the ab plane and 19.3 along c, with a harmonic mean of 21.3.", "The remaining notes are on the crystal's structure and ground state.", "The crystal lies 34 meV per atom above another structure of this formula, a measured one (COD 1528219) in space group Fddd."]}, "run_times": {"this_property": ["r²SCAN single point with band energies, 2 runs (9 atoms, 384 k-points): 14 s (bands at 48 k-points) and 18 s (bands at 95 k-points) on 4 vCPUs (AMD EPYC).", "r²SCAN single point with band energies (9 atoms, 384 k-points, bands at 320 k-points): 16 s on 16 vCPUs (AMD EPYC).", "BoltzTraP2, band interpolation and Boltzmann transport, 2 runs (9 atoms, 4 bands): 4 s (48 irreducible k-points) and 4 s (95 irreducible k-points) on 4 vCPUs (AMD EPYC).", "Together these used 6.9 vCPU-minutes."]}}